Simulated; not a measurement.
{"formula": "Ca2Mg17", "space_group": "R-3m", "property": "plasma frequency and Fermi velocity", "method": {"name": "r²SCAN", "program": "The DFT code and BoltzTraP2 26.3.1", "known_error": "In our tests on 28 metals, its plasma frequencies missed the measured ones by 13% in the median and were mostly too high, most of all in the magnets Fe and FeSn, at 1.7 and 2.6 times the measured."}, "notes": ["BoltzTraP2 interpolated the bands from 2891 irreducible k-points. The sums over the Fermi surface are at 300 K, without spin–orbit coupling. The plasma frequency is Drude's, unscreened. All electrons are taken to have one mean free path λ, which isn't calculated. Correlations that make electrons heavier are left out."], "values": {"plasma_frequency_eV": 4.27, "rms_fermi_velocity_1e5_m_per_s": 6.21, "resistivity_times_mean_free_path_1e-16_ohm_m2": 17.6, "lowest_plasma_frequency_eV": 4.17, "highest_plasma_frequency_eV": 4.48, "resistivity_times_mean_free_path_along_best_axis_1e-16_ohm_m2": 16.1, "resistivity_times_mean_free_path_along_worst_axis_1e-16_ohm_m2": 18.5}, "structure": {"cell": {"a": 10.372, "c": 15.271}, "sites": [["Ca", "6c", 0, 0, 0.3356], ["Mg", "6c", 0, 0, 0.0995], ["Mg", "9d", 0.5, 0, 0.5], ["Mg", "18f", 0.3007, 0, 0], ["Mg", "18h", 0.1644, 0.8356, 0.4861]], "relaxed_in": "r²SCAN", "starting_structure": "a calculated one from the Alexandria database"}, "ground_state": {"method": "r²SCAN", "program": "dft", "energy_above_hull_meV_per_atom": 14, "magnetic_order": "none"}, "notes_on_the_results": {"notes": ["The plasma frequency is 4.17 eV in the ab plane and 4.48 along c, with a root mean square of 4.27. On their own k-mesh, these sums have 0.45 states per eV and atom at the Fermi level.", "The resistivity times λ is 18.5 × 10⁻¹⁶ Ω m² in the ab plane and 16.1 along c, with a harmonic mean of 17.6."]}, "run_times": {"this_property": ["r²SCAN single point with band energies, 12 runs (19 atoms, 108 k-points): from 8 s (bands at 26 k-points) to 91 s (bands at 1,446 k-points) on 16 vCPUs (AMD EPYC), summing to 7.7 min.", "BoltzTraP2, band interpolation and Boltzmann transport, 6 runs (19 atoms): from 3 s (8 bands, 26 irreducible k-points) to 60 s (10 bands, 2,891 irreducible k-points) on 4 vCPUs (AMD EPYC), summing to 85 s.", "Together these used 2.1 vCPU-hours."]}}